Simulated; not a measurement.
{"step": "SiH2Cl2* → SiHCl2* + H*", "covered_by": "Ru*, 16 in the cell, or 16.5 a nm²", "face": "CsCl-type RuSi(110)", "about": "Part of a network of reactions for the thermal atomic layer deposition of RuSi on itself. The slab was cut from the crystal at rev-vdW-DF2's lattice (a = 2.931 Å), and is 6.3 Å thick, with its lowest 50% of atoms held and Ru and Si outermost. In rev-vdW-DF2 it had the lowest surface energy of 8 endings of 5 low-index faces that aren't polar, each in its smallest cell, at chemical potentials midway between those of the film's equilibria with its two neighbouring solids. In rev-vdW-DF2's tests of this slab with Cl, CO and an adatom, a finer k-mesh than the energies' moved an energy of adsorption by up to 0.03 eV (1.5%), a wider cell (where the site was the same) by 0.02 eV (1.1%), and more held layers by 0.04 eV (2.2%), where the percentages are of those energies' mean size. The film is taken to be this form of the crystal, though it may grow in another, or be amorphous.", "method": "Plane-wave PAW DFT in our DFT code. rev-vdW-DF2 made the structures and vibrations, from starts that learned potentials proposed, and r²SCAN+rVV10, optB88-vdW and RPBE are single points on those structures. optB88-vdW is close kin to rev-vdW-DF2, so their agreement shows little. RPBE has no dispersion, so it binds large fragments too weakly, to the slab and to each other. A star marks what is adsorbed. Energies are electronic, with no zero-point energy unless they say so. PET-MAD ran with D3 dispersion. The slab is Ru32Si32, with its lowest 32 atoms held, in a cell of 0.97 nm² by 27.5 Å, with a dipole correction. Its k-mesh is 2×2 shifted for structures and 3×3 for energies, which are extrapolated from a Gaussian smearing of 0.2 eV. Each energy had a search for lower electronic states. rev-vdW-DF2's also tested for a magnet, and the other methods have spin only where it found one. But r²SCAN+rVV10, which favours magnets, was tried with spin on this layer in any case. In a bond or a structure the slab's atoms are marked (s) and the layer's (l), and z is from the slab's highest atom under the layer alone. Atoms count as bonded within 1.22 times the sum of their covalent radii plus 0.1 Å, and hollows of different stacking aren't told apart. Wavenumbers are with the slab held still, so by the reduced mass the stretch of a bond to one of its atoms is too low, by up to about half where that atom is much the lighter. The layer is held still too, so the stretch of a heavy atom's bond to one of its light atoms can be several times too low. The layer serves as the surface. Its atoms stay near their places in the lowest arrangement found in which all touch the slab, and none of the slab's moves by over about 1.8 Å. Each energy is taken against that layer alone. Whatever the equation names is added to the whole layer. Whether such a layer would form, or last at a process's temperature, isn't tested here. Each reactant and product is at its lowest found, in a cell of its own with the whole layer. But SiH2Cl2* was sought by landing the free molecule, so a lower form may lie behind a barrier. A path may pass through such a form, and the values still count from the given one.", "the_layer_alone_in_rev-vdW-DF2": {"copies_by_their_bonds": {"Ru to 2 Ru and 2 Si": 8, "Ru to 2 Ru": 8}, "contacts_of_bonding_length_between_copies": {"Ru–Ru": 44}}, "search": "The learned potential PET-MAD began 18 scans and 40 guesses with the bonds half made, and refined the lowest. DFT tried 3 of its lowest paths, and a lower one may exist. Moves between sites are taken to be faster than the step.", "known_errors": ["Against 15 barriers of small molecules on Ru, Rh, Ir and NiAl, derived from measurements (three are those of functionals that match molecular beams, one of them RPBE), the mean absolute error was 0.41 eV (46% of the mean size) in rev-vdW-DF2, 0.50 (55%) in r²SCAN+rVV10, 0.35 (39%) in optB88-vdW and 0.16 (18%) in RPBE. On average rev-vdW-DF2 put the 7 from the gas 0.56 eV (77%) too low, the 5 splittings on the surface 0.29 eV (31%) too low and the 3 recombinations 0.28 eV (22%) too high. In rev-vdW-DF2, 29 differences between them of over 0.2 eV (0.87 on average) were 58% off, and 86% had the right sign. So rev-vdW-DF2 missed our pass mark (0.2 eV and 25%, with differences under 50% off and 85% right in sign). RPBE met it. Trends between faces are barely tested. No measured case had a halogen, a precursor or a large ligand, or was on Mo or a silicide.", "That check is of clean faces. Among spectators only two values were checked, water's binding among O on Ru and CO's barrier to burning among O on Rh (with 0.44 of a layer, against the measured 0.5), and the mean absolute error was 0.18 eV (20% of the mean size) in rev-vdW-DF2, 0.33 (37%) in r²SCAN+rVV10, 0.18 (21%) in optB88-vdW and 0.27 (30%) in RPBE. These are too few for a pass.", "A lower arrangement may exist. A fragment that is no step's reactant has seldom had such a start.", "Of 161 random states and tops on covered faces, a search twice as long from another seed found one lower by over 0.1 eV for 29 (18%), by 1.12 eV at most, and only a higher one for 25. It found one for 1 of the 2 that had none.", "In 14 random cases with no spin in the narrower cells, VASP's r²SCAN+rVV10 gave the saddles' heights over their two ends within 0.008 eV of this program's on average (1.0% of their mean size), and 0.04 eV at worst."], "outcome": "In DFT a rough band between a minimum of the reactants and one of the products showed no saddle above both, so the top is the highest minimum on it.", "top_above_the_reactants_eV": {"covered": {"rev-vdW-DF2": 0.11, "r²SCAN+rVV10": 0.12, "optB88-vdW": 0.09, "RPBE": -0.17, "range": "0.29 eV, 237% of their mean size (0.03 eV without RPBE)"}, "clean": {"rev-vdW-DF2": 0.29, "r²SCAN+rVV10": 0.39, "optB88-vdW": 0.28, "RPBE": 0.33}}, "top_above_the_free_molecule_eV": {"covered": {"rev-vdW-DF2": -0.66, "r²SCAN+rVV10": -1.06, "optB88-vdW": -0.69, "RPBE": 0.1, "range": "1.16 eV, 185% of their mean size (0.40 eV without RPBE)", "signs": "differ, but only by RPBE's"}, "clean": {"rev-vdW-DF2": -1.4, "r²SCAN+rVV10": -1.51, "optB88-vdW": -1.23, "RPBE": -0.46}}, "top_above_the_products_eV": {"covered": {"rev-vdW-DF2": 2.22, "r²SCAN+rVV10": 2.66, "optB88-vdW": 2.04, "RPBE": 1.77, "range": "0.89 eV, 41% of their mean size (0.62 eV without RPBE)"}, "clean": {"rev-vdW-DF2": 0.34, "r²SCAN+rVV10": 0.39, "optB88-vdW": 0.37, "RPBE": 0.37}}, "reaction_energy_eV": {"covered": {"rev-vdW-DF2": -2.11, "r²SCAN+rVV10": -2.54, "optB88-vdW": -1.95, "RPBE": -1.94, "range": "0.60 eV, 28% of their mean size (0.59 eV without RPBE)", "signs": "agree"}, "clean": {"rev-vdW-DF2": -0.05, "r²SCAN+rVV10": 0.0, "optB88-vdW": -0.08, "RPBE": -0.04}}, "rise_of_the_top_from_the_clean_face_eV": {"rev-vdW-DF2": 0.74, "r²SCAN+rVV10": 0.45, "optB88-vdW": 0.54, "RPBE": 0.55, "range": "0.29 eV, 51% of their mean size (0.29 eV without RPBE)", "signs": "agree"}, "rates": {"about": "By transition-state theory, at kT/h over the highest in free energy of the top and the two sides, with no tunnelling, diffusion or count of equivalent paths. Where two fragments meet, a constant is per site, and is to be multiplied by both coverages. The adsorbate's atoms vibrate harmonically on a rigid slab, with imaginary modes and those under 50 cm⁻¹ raised to that, which understates the entropy of what is loosely bound. They leave out the layer's own vibrations and the entropy of its arrangements.", "°C": [200, 300, 400], "forward": {"rev-vdW-DF2_zero_point_change_to_the_top_eV": 0.0, "rev-vdW-DF2_prefactor_over_the_top_at_300_°C_per_s": "3.6e+13", "log10_rate_constant_per_s": {"rev-vdW-DF2": [12.3, 12.6, 12.8], "r²SCAN+rVV10": [12.2, 12.6, 12.8], "optB88-vdW": [12.5, 12.8, 12.9], "RPBE": [13.0, 13.1, 13.1], "range": [0.8, 0.5, 0.3], "range_without_RPBE": [0.3, 0.2, 0.1]}}, "backward": {"rev-vdW-DF2_zero_point_change_to_the_top_eV": 0.07, "rev-vdW-DF2_prefactor_over_the_top_at_300_°C_per_s": "1.3e+14", "log10_rate_constant_per_s": {"rev-vdW-DF2": [-10.3, -6.0, -3.0], "r²SCAN+rVV10": [-15.1, -9.9, -6.3], "optB88-vdW": [-8.5, -4.5, -1.7], "RPBE": [-7.9, -4.1, -1.4], "range": [7.2, 5.8, 4.9], "range_without_RPBE": [6.6, 5.4, 4.6]}}, "from_the_gas": {"about": "Of an ideal gas that is trapped at every collision, and then either leaves or takes this step, on 15 sites a nm².", "collisions_per_site_and_s_at_10_Pa": [8000.0, 7300.0, 6700.0], "log10_chance_per_collision": {"rev-vdW-DF2": [0.0, 0.0, 0.0], "r²SCAN+rVV10": [0.0, 0.0, 0.0], "optB88-vdW": [0.0, 0.0, 0.0], "RPBE": [-6.7, -5.9, -5.4], "range": [6.7, 5.9, 5.4], "range_without_RPBE": [0.0, 0.0, 0.0]}}}, "in_rev-vdW-DF2": {"apart": {"SiH2Cl2*": "Cl to 1 Ru (×2)", "SiHCl2*": "Cl to 1 Ru (×2); Si to 2 Ru", "H*": "H to 2 Ru"}, "along_the_path": {"before": {"eV_against_the_top_on_the_structures_mesh": 0.0, "parting_Si2–H4_Å": 1.49, "bonded": "Cl to 1 Ru"}, "top": {"eV_against_the_top_on_the_structures_mesh": 0.0, "parting_Si2–H4_Å": 1.49, "bonded": "Cl to 1 Ru"}, "after": {"eV_against_the_top_on_the_structures_mesh": -2.77, "parting_Si2–H4_Å": 3.89, "bonded": "Cl to 1 Ru; Si to 2 Ru; H to 2 Ru (×2)"}}, "at_the_top": {"bonds_to_the_slab_Å": {"Cl1–Ru(l)": [2.47]}, "own_bonds_Å": {"Cl1–Si2": 2.13, "Si2–H3": 1.48, "Si2–H4": 1.49, "Si2–Cl5": 2.05}, "bader_charge_e": 0.02, "bader_charges_e": {"Cl1": -0.68, "Si2": 2.68, "H3": -0.63, "H4": -0.63, "Cl5": -0.73}, "work_function_eV": {"the_layer_alone": 5.37, "with_it": 4.96}, "wavenumbers_cm-1": "4 23 41 52 68 108 209 441 531 554 640 760 852 2148 2203", "structure_Å": "Cl1 0.00 0.00 4.89; Si2 2.04 -0.24 5.46; H3 2.75 0.97 5.01; H4 2.48 -1.53 4.86; Cl5 2.04 -0.37 7.51; Ru(l) 0.30 0.34 2.47"}}, "notes": ["SiH2Cl2* is bound differently on the clean face (Si to 2 Ru; H to 1 Ru (×2)), so the two faces' values are of unlike states.", "SiH2Cl2* is taken as it lands from the gas, with no full bond from its Si to the slab. A form with one may be much lower, and may be the one in which it lands on another face.", "Past the top further bonds part, to give SiCl2* + 2 H*, so the path doesn't end at the equation's products.", "The two faces' tops are bound in unlike ways, so their difference includes a change of path.", "Where a top lies below the reactants or the products, the barrier is only the rise to the higher of those.", "In RPBE the reactant lies above the free molecule at this structure, so barriers and rates from that state mean little there."], "doubts": ["Some of these results are doubtful; see the notes after them."], "notes_on_the_results": {"doubts": ["SiH2Cl2* had the program's warning on its electronic state: changed order.", "In rev-vdW-DF2 2 of 5 starts of SiH2Cl2* didn't stay as they were. The lowest of those became SiH* + 2 Cl* + H*, 3.97 eV below the given state, which may be short-lived.", "On PET-MAD 101 of 112 starts of SiH2Cl2* broke up, so it may split as it lands. Its state is only the lowest that stayed whole.", "In rev-vdW-DF2 1 of 2 starts of SiH2Cl2* on the clean face didn't stay as they were. The lowest of those became SiHCl2* + H*, 0.47 eV above the given state, which may be short-lived.", "On PET-MAD 55 of 112 starts of SiH2Cl2* on the clean face broke up, so it may split as it lands. Its state is only the lowest that stayed whole.", "SiHCl2* moves distant atoms of the slab or the layer by up to 0.45 Å, so its energy may include a change of the face itself.", "SiHCl2* had the program's warning on its electronic state: changed order.", "In rev-vdW-DF2 4 of 5 starts of SiHCl2* didn't stay as they were. The lowest of those became SiH* + 2 Cl*, 1.96 eV below the given state, which may be short-lived.", "H* had the program's warning on its electronic state: changed order.", "The top moves distant atoms of the slab or the layer by up to 0.45 Å, so its energy may include a change of the face itself.", "The top had the program's warning on its electronic state: changed order, unconfirmed state.", "The layer alone has a moment in r²SCAN+rVV10 that differs from rev-vdW-DF2's by over 2 μB, so that energy may include the slab's own magnetism.", "The layer alone had the program's warning on its electronic state: lower energy magnetic state, saddle point, unconfirmed state."]}, "run_times": ["a search for a fragment's layers with the learned potential PET-MAD (84 atoms): 1,444 s on 16 vCPUs (AMD EPYC).", "anneals by molecular dynamics, and relaxations with a learned potential, and not DFT (80 atoms): 125 s on one shared H100.", "relaxations with a learned potential, and not DFT (80 atoms): 1 s on one shared H100.", "rev-vdW-DF2 relaxation of a slab in our DFT code, 5 runs (80 atoms): 139 to 271 s each on 16 vCPUs (AMD EPYC, Intel Xeon).", "rev-vdW-DF2 single point on a slab in our DFT code, with a search for lower electronic states, 4 runs (80 to 85 atoms): 50 to 860 s each on 16 vCPUs (AMD EPYC, Intel Xeon).", "a search for a fragment's poses with the learned potential PET-MAD (85 atoms): 746 s on 16 vCPUs (AMD EPYC).", "a search for a step's saddles with the learned potential PET-MAD (85 atoms): 1,360 s on 16 vCPUs (Intel Xeon).", "rev-vdW-DF2 search for a saddle and its ends in our DFT code, with the learned potential PET-MAD choosing the steps (85 atoms): 1,978 s on 16 vCPUs (AMD EPYC).", "r²SCAN+rVV10 single point on a slab in our DFT code, with a search for lower electronic states, 4 runs (80 to 85 atoms): 140 to 6,157 s each on 16 vCPUs (AMD EPYC, Intel Xeon).", "optB88-vdW single point on a slab in our DFT code, with a search for lower electronic states, 2 runs (80 to 85 atoms): 44 to 60 s each on 16 vCPUs (AMD EPYC).", "RPBE single point on a slab in our DFT code, with a search for lower electronic states, 2 runs (80 to 85 atoms): 41 to 76 s each on 16 vCPUs (AMD EPYC, Intel Xeon).", "rev-vdW-DF2 force constants of an adsorbate by finite differences in our DFT code (85 atoms): 375 s on 16 vCPUs (AMD EPYC)."]}